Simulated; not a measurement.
{"formula": "CaIrO3", "space_group": "Cmcm", "property": "orbital make-up of the electronic states", "method": {"name": "r²SCAN, with Löwdin's projections of the states", "program": "our DFT code", "known_error": "In our tests on 61 crystals, our DFT code and VASP agreed within 0.05 eV on a centre and 1 point on a share nine times in ten, but another choice of orbitals often changes a share by 10 to 60% of itself, and typically moves a centre by 0.1 eV, or by 0.3 for an early metal's d and 0.7 for a metal's p."}, "notes": ["Our DFT code projects the states on free atoms' orbitals, made orthogonal by Löwdin's method, and our own script averages over energy, so counts and shares are approximate.", "A shell's centre is the mean energy of the middle 80% of its filled states, over all its element's atoms, and its marks are the means around their 10% and 90% points. Its count includes its share of the bonds, so a formally empty shell has one too.", "What a shell has below the lowest energy that is counted, as in the 2s bands of N, O and F, is left out, so its count can be short.", "Energies are from the Fermi level, and states are counted down to −12 eV. A shell may have gaps between its marks, so its centre is a mean and needn't be a level. Weight in a distant band can pull a mark far out, and the centre too.", "Densities of states are of both spins, and are converged to about 5%, except beside narrow peaks and in dips. Those at the Fermi level are averaged over about 0.1 eV, so beside a steep edge they take in its tail.", "The rest of the states lies in shells that aren't named, such as most elements' outer s, or in no orbital, as between the atoms. Most metals' empty p shells aren't projected on, so their neighbours' counts and shares take in part of that weight.", "The empty d shell of Ca is projected on for the shares, and not for the counts.", "The d shell of Ca is wide enough to take in part of the neighbours' states, so its weight at the Fermi level can be too high.", "These states are calculated without spin–orbit coupling, which would split Ir 5d.", "The remaining notes are on the crystal's structure and ground state.", "Without a U, r²SCAN can turn an insulating oxide or halide with moments into a metal.", "The magnetic orders were compared without spin–orbit coupling, which is strong on Ir, and can change which is lowest.", "r²SCAN can give a metal moments that are too large, or that the real one lacks, and can choose the wrong order."], "caution": "The crystal's structure or ground state is in some doubt; see the notes after the results.", "structure": {"cell": {"a": 3.17, "b": 9.777, "c": 7.288}, "sites": [["Ca", "4c", 0, 0.2483, 0.25], ["Ir", "4a", 0, 0, 0], ["O", "4c", 0, 0.9217, 0.25], ["O", "8f", 0, 0.3745, 0.5506]], "relaxed_in": "r²SCAN", "starting_structure": "a measured one from the Crystallography Open Database"}, "values": {"filled_shells": {"Ir 5d": {"electrons_per_atom": 6.8, "centre_eV": -3.64, "lower_mark_eV": -7.2, "upper_mark_eV": -0.6}, "O 2p": {"electrons_per_atom": 5.0, "centre_eV": -4.5, "lower_mark_eV": -7.1, "upper_mark_eV": -1.7}}, "states_at_the_fermi_level_per_eV_per_atom": 0.24, "mean_states_per_eV_per_atom_in_ranges_from_the_fermi_level": {"−1.5 to 0 eV": 0.55, "−0.3 to 0 eV": 0.26, "0 to 0.3 eV": 0.25, "0 to 1.5 eV": 0.13}, "shares_at_the_fermi_level_percent": {"Ir 5d": 58, "O 2p": 38, "Ca 3d": 1, "the rest": 3}, "states_at_the_fermi_level_per_eV_per_atom_of_its_element": {"Ca 3d": 0.013, "Ir 5d": 0.7, "O 2p": 0.15}}, "ground_state": {"method": "r²SCAN", "program": "our DFT code", "energy_above_hull_meV_per_atom": 0, "magnetic_order": "antiferromagnetic", "kind_of_order_is_decided_in_this_method": false}, "notes_on_the_results": {"notes": ["Within 1.5 eV of the Fermi level the density of states, per eV and atom and averaged over about 0.1 eV, is highest (0.77) at −0.95 eV. It stays above half of that from −1.73 to −0.28 eV. Within 1.5 eV of the Fermi level it is lowest (0.000) at the upper end of that range.", "The remaining notes are on the crystal's structure and ground state.", "Learned potentials relaxed some other structures of this formula and put them higher, and DFT didn't calculate them, so one may still be lower.", "The magnetic order is undecided, since the lowest states are too close to rank with confidence.", "Spin–orbit coupling takes the ground state's density of states at the Fermi level from 0.24 to 0.34 per eV per atom."]}, "run_times": {"this_property": ["Our DFT code, r²SCAN single point with density of states, 2 runs (20 atoms, 432 k-points, 2,420-point k-mesh for the density of states, spin-polarised): 87 s to 2.1 min each on 16 vCPUs (AMD EPYC).", "Of these, the runs added for the analysis of the shells used 33 vCPU-minutes.", "Of these, the runs added for the analysis of the Fermi level used 23 vCPU-minutes."]}}